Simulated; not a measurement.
{"formula": "V2O3F3", "space_group": "P1", "property": "magnetic ground state among collinear orders", "method": {"name": "r²SCAN+U (U = 1 eV on V)", "program": "dft", "known_error": "On oxides and halides with a U in our tests, it told rightly whether a magnet has a net moment or is an antiferromagnet in 158 of 184, missed measured ordered moments by 0.3 μB on average, and gave an order to 10 of 11 that really have none. Its competing phases and elements may have used any of our builds. Put on one zero, their energies agreed within 0.13 meV per atom in nine of ten, but about one magnetic run in fifty ended in another state."}, "notes": ["The moments are spins alone, and a site's is that within a sphere whose radius is about 0.4 of its atom's shortest bond.", "A label such as V1 counts that element's sites, in the structure's order.", "Another structure of this formula is level with the crystal within the error of learned potentials' estimate, and it wasn't calculated. The estimate rests on a structure that a learned potential relaxed, and DFT didn't.", "A U can give moments to a compound with one d electron that really has none, as it does the metal SrVO₃, and VO₂, whose ions really pair."], "caution": "Some of these results are doubtful; see the notes after them.", "values": {"magnetic_order": "antiferromagnetic", "kind_of_order_is_decided_in_this_method": true, "net_moment_μB_per_formula_unit": 0.0, "site_moments_μB": {"V1": [0.11, -0.11], "V2": [0.15, -0.15], "V3": [0.67, -0.67], "V4": [0.77, -0.77], "V5": [0.11, -0.11], "V6": [0.63, -0.63], "O1": [0.14, -0.14], "O2": [0.07, -0.07], "O3": [0.03, -0.03], "O5": [0.07, -0.07], "O7": [0.11, -0.11], "O8": [0.07, -0.07], "O9": [0.12, -0.12]}, "list_of_orders": [{"order": "the ground state's order (spins opposed in none of the V4–V6 pairs at 3.52 Å, all at 3.66 Å, none at 3.83 Å, none of the V3–V6 pairs at 4.89 Å and none of the V3–V4 pairs at 6.37 Å)", "energy_meV_per_magnetic_atom": -2.4}, {"order": "spins opposed in none of the V4–V6 pairs at 3.52 Å, all at 3.66 Å, none at 3.83 Å, none of the V3–V6 pairs at 4.89 Å and all of the V3–V4 pairs at 6.37 Å", "energy_meV_per_magnetic_atom": -2.3}, {"order": "spins opposed in none of the V4–V6 pairs at 3.52 Å, all at 3.66 Å, all at 3.83 Å, none of the V3–V6 pairs at 4.89 Å and none of the V3–V4 pairs at 6.37 Å", "energy_meV_per_magnetic_atom": -1.0}, {"order": "parallel spins", "energy_meV_per_magnetic_atom": 0}, {"order": "spins opposed in all of the V4–V6 pairs at 3.52 Å, none at 3.66 Å, all at 3.83 Å, none of the V3–V6 pairs at 4.89 Å and none of the V3–V4 pairs at 6.37 Å", "energy_meV_per_magnetic_atom": 16.2}]}, "structure": {"cell": {"a": 5.119, "b": 5.248, "c": 12.581, "alpha": 88.72, "beta": 90, "gamma": 61.38}, "sites": [["V", "1a", 0, 0, 0], ["V", "1a", 0.04, 0.9098, 0.4892], ["V", "1a", 0.3174, 0.3083, 0.6552], ["V", "1a", 0.3402, 0.3004, 0.1614], ["V", "1a", 0.641, 0.678, 0.8205], ["V", "1a", 0.7172, 0.5924, 0.3279], ["O", "1a", 0.0875, 0.439, 0.2547], ["O", "1a", 0.1673, 0.0968, 0.0905], ["O", "1a", 0.2781, 0.6387, 0.5655], ["O", "1a", 0.4175, 0.7632, 0.9202], ["O", "1a", 0.465, 0.9462, 0.7325], ["O", "1a", 0.657, 0.1439, 0.0402], ["O", "1a", 0.7862, 0.3059, 0.3977], ["O", "1a", 0.8512, 0.7709, 0.4291], ["O", "1a", 0.9949, 0.4732, 0.7076], ["F", "1a", 0.1211, 0.6199, 0.0575], ["F", "1a", 0.234, 0.1551, 0.5317], ["F", "1a", 0.3019, 0.8379, 0.3706], ["F", "1a", 0.5303, 0.4121, 0.7612], ["F", "1a", 0.5577, 0.5035, 0.201], ["F", "1a", 0.6203, 0.9645, 0.2356], ["F", "1a", 0.7651, 0.1098, 0.5915], ["F", "1a", 0.8975, 0.8073, 0.8717], ["F", "1a", 0.9504, 0.2814, 0.8982]], "relaxed_in": "r²SCAN+U (U = 1 eV on V)", "starting_structure": "a calculated one from the Alexandria database"}, "ground_state": {"method": "r²SCAN+U", "program": "dft", "energy_above_hull_meV_per_atom": 8}, "notes_on_the_results": {"notes": ["By their coarse meshes of k-points, the list's energies can be several meV off.", "Spins are parallel out to 3.52 Å, and opposed in all of the V4–V6 pairs at 3.66 Å and in none at 3.83 Å. That leaves out the V atoms with smaller moments. The spins form (110) layers 1.4 to 3.0 Å apart, two up and two down. The pairs that O or F bridges at over 140° are V–O–V at 3.43 Å (142°) and 3.52 Å (162 to 163°), all parallel; V–F–V at 3.68 Å (142°) and 3.71 Å (140°), all opposed; and V–O–V at 3.70 Å (159°), all opposed.", "This is the lowest state found from 33 collinear starts. The list's distances and energies, per magnetic atom, are from rougher runs with fewer k-points, on the structure relaxed from parallel spins. With the full k-points, and relaxed only where that promised a gain, this state lies 2.4 meV per magnetic atom below parallel spins. Relaxing this order promised next to no gain, so its structure is the one to which the parallel start relaxed. The list leaves out further states, from −0.9 up. The atoms that count as magnetic here are half of the V.", "The electrons with a U may settle in several states, and this is the lowest that a search found in this cell."]}}